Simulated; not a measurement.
{"formula": "CaCoPt2Si2", "space_group": "Cmmm", "property": "optical response and colour of a metal", "method": {"name": "r²SCAN", "program": "dft", "known_error": "In our tests on 21 metals, its reflectance near 633 nm missed the measured one by 4 percentage points in the median, but by 19 to 28 in copper, TiN and AuAl₂, and in an earlier test by 38 in VN."}, "notes": ["The spectrum is that of independent particles, without local fields or spin–orbit coupling. The free electrons' damping isn't calculated, but taken as 0.1 eV. The transitions between bands are smeared by 0.1 eV, and their lifetimes, which would smooth peaks and dips, are left out.", "A reflectance is a flat surface's at normal incidence, and the colour is that of its mirror reflection in daylight. They and ε are means over polarisations. The film is free-standing and has that mean ε, and the sunlight is AM1.5G. The sphere is far smaller than the wavelength, and a value for a range is a mean over photon energy.", "The lowest plasmon is taken as the first energy at which ε₁ rises through zero with an ε₂ under 2, or under 5 if that zero is sharp. The strongest peak of energy loss can lie far higher. Over 8 eV ε₁ often grazes zero, so the plasmon can be many eV wide, and another zero could have counted. Its energy hasn't been tested against measurement.", "The remaining notes are on the crystal's structure and ground state.", "r²SCAN puts the magnetic metals Cr, Fe and Co too low in energy beside many of their compounds, so one that has been made can seem unstable, most of all where that element is among its competing phases."], "values": {"unscreened_plasma_energy_of_free_electrons_eV": 5.88, "least_unscreened_plasma_energy_over_polarisations_eV": 3.63, "polarisation_of_plasmon_and_onset": "along c", "lowest_plasmon_eV": 18.73, "interband_onset_eV": null, "reflectance_percent": {"450 nm": 47, "550 nm": 51, "633 nm": 57, "650 nm": 58}, "permittivity_at_633_nm": {"ε1": -4.0, "ε2": 14}, "interband_ε2": {"0.5 eV": 30, "0.75 eV": 25, "1 eV": 17, "1.25 eV": 15, "1.5 eV": 16, "2 eV": 13, "3 eV": 9.6, "5 eV": 5.8}, "plasmonic_quality_−ε1/ε2_at_633_nm": 0.29, "colour_CIELAB": {"L*": 77, "a*": 4, "b*": 6, "C*": 7}, "sunlight_absorbed_by_an_opaque_piece_percent": 41, "daylight_through_a_10_nm_film_percent": 36, "width_of_hyperbolic_range_eV": 0.0, "absorption_of_a_small_sphere_in_water_um2_per_um3": {"400 to 700 nm": 20, "700 to 1350 nm": 5.0}, "mean_interband_ε2_from_800_to_2500_nm": 20}, "structure": {"cell": {"a": 5.554, "b": 9.104, "c": 3.689}, "sites": [["Ca", "2a", 0, 0, 0], ["Co", "2c", 0.5, 0, 0.5], ["Pt", "4f", 0.25, 0.25, 0.5], ["Si", "4i", 0, 0.3559, 0]], "relaxed_in": "r²SCAN", "starting_structure": "a calculated one, made by putting other elements into a structure from the Materials Project or the Crystallography Open Database and relaxing it with the learned potential PET-OMat"}, "ground_state": {"method": "r²SCAN", "program": "dft", "energy_above_hull_meV_per_atom": 53, "magnetic_order": "none"}, "notes_on_the_results": {"notes": ["The free electrons' plasma energy is 5.88 eV (3.9 along a, 3.6 along b and 8.7 along c). The plasmon is given for light polarised along c, where the crystal conducts best. That polarisation's ε₁ first rises through zero at 4.91 eV, but with an ε₂ of 5.1 that is too damped to count as a plasmon. The lowest zero that is sharp, or has little loss, is the plasmon at 18.73 eV.", "Up to 8 eV, the mean ε₂ of the transitions between bands has a local peak of 7.5 at 7.0 eV. For light polarised along c, the ε₂ of the transitions between bands is already over 1 at 0.3 eV, the lowest energy that is looked at, so no onset is given. A clear window, in which it stays under 1 just above the plasmon, is looked for only where the plasmon lies under 5 eV.", "At 633 nm, by axis, ε is −0.79 + 13i along a, 2.6 + 18i along b and −14 + 11i along c. Depending on the polarisation, it reflects 47% along a, 49% along b and 74% along c, a contrast of 27 points.", "The absorption of a small sphere of it in water has no strong, clear peak between 0.5 and 5 eV, but rises to 47 μm² per μm³ by 5 eV. The sphere's plasmon needs ε₁ near −3.5 and a small ε₂.", "From 0.77 eV to 4.91 eV, ε₁ is negative for one polarisation and positive for another, and that is the widest of several such stretches. But to count as hyperbolic it has to be larger in size than ε₂ in both, and no such range is 0.05 eV wide. Within that stretch it comes nearest at 1.12 eV, where ε is −7.2 + 24i along a, 11 + 15i along b and −56 + 15i along c."]}, "run_times": {"this_property": ["r²SCAN single point with independent-particle optics (6 atoms, 648 k-points, 324-point k-mesh for the optics, 86 bands, k·p interpolation between the k-points): 64 s on 4 vCPUs (AMD EPYC)."]}}